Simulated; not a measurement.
{"formula": "CaPd4Al8", "space_group": "I4/mmm", "property": "electric field gradients and quadrupole couplings", "method": {"name": "r²SCAN", "program": "our DFT code", "known_error": "In our tests on 74 crystals, 83 quadrupole couplings of various elements lay typically 10% from the measured ones, and within 25% four times in five, though small ones can be far off."}, "notes": ["The gradients are for atoms at rest. Vzz is the tensor's principal value of largest size. A coupling is the size of eQVzz/h, for the isotope's tabulated quadrupole moment Q (Stone, IAEA, INDC(NDS)-0833, 2021). A site's number counts its element's sites in the structure's order.", "The gradient at Pd is what is left of large parts that cancel. In our repeats of gradients over 0.3 × 10²¹ V/m² that passed our other checks, our DFT code's and VASP's sizes differed by over a quarter at 3 of 36 sites of Pd and 12 of 55 of Pt."], "caution": "Some of these results are doubtful; see the notes after them.", "values": {"sites": {"Ca": {"Vzz_1e21_V_per_m2": 0.86, "asymmetry": 0.0, "isotope": "43Ca", "quadrupole_coupling_size_MHz": 0.845, "highest_NQR_line_MHz": 0.181}, "Pd": {"Vzz_1e21_V_per_m2": -5.39, "asymmetry": 0.21, "isotope": "105Pd", "quadrupole_coupling_size_MHz": 86.1, "highest_NQR_line_MHz": 25.6}, "Al1": {"Vzz_1e21_V_per_m2": 2.48, "asymmetry": 0.26, "Vzz_axis": "along c", "isotope": "27Al", "quadrupole_coupling_size_MHz": 8.8, "highest_NQR_line_MHz": 2.6}, "Al2": {"Vzz_1e21_V_per_m2": -1.85, "asymmetry": 0.93, "Vzz_axis": "at right angles to c", "isotope": "27Al", "quadrupole_coupling_size_MHz": 6.55, "highest_NQR_line_MHz": 1.75}}}, "structure": {"cell": {"a": 8.811, "c": 5.407}, "sites": [["Ca", "2a", 0, 0, 0], ["Pd", "8f", 0.25, 0.25, 0.25], ["Al", "8i", 0.3485, 0, 0], ["Al", "8j", 0.2762, 0.5, 0]], "relaxed_in": "r²SCAN", "starting_structure": "a calculated one from the Alexandria database"}, "ground_state": {"method": "r²SCAN", "program": "our DFT code", "energy_above_hull_meV_per_atom": 33, "magnetic_order": "none"}, "notes_on_the_results": {"notes": ["By Löwdin's projections, Al1's p orbital along the axis of Vzz holds 0.63 electrons, and the two across it 0.80 each on average; Al2's p orbital along the axis of Vzz holds 0.82 electrons, and the two across it 0.74 each on average. These counts move charge from anions to cations, so they compare only between sites with like neighbours, and to about 0.03 electron. In our tests an imbalance of under 0.2 electron followed the gradient poorly.", "At Ca and Pd, a coarser mesh of k-points may change the gradient by up to a quarter, or by 0.04 × 10²¹ V/m² where it is small.", "Where the asymmetry is near 1, Vzz's sign and axis say little."]}, "run_times": {"this_property": ["Our DFT code, r²SCAN single point with electric field gradients (13 atoms, 864 k-points): 8 s on 16 vCPUs (AMD EPYC).", "Our DFT code, r²SCAN single point with electric field gradients (13 atoms, 500 k-points): 15 s on 4 vCPUs (AMD EPYC).", "Our DFT code, r²SCAN single point (13 atoms, 500 k-points): 23 s on 4 vCPUs (AMD EPYC).", "Together these used 4.7 vCPU-minutes."]}}